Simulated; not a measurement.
{"formula": "La4Pt5Au2", "space_group": "P2/m", "property": "plasma frequency and Fermi velocity", "method": {"name": "r²SCAN", "program": "The DFT code and BoltzTraP2 26.3.1", "known_error": "In our tests on 28 metals, its plasma frequencies missed the measured ones by 13% in the median and were mostly too high, most of all in the magnets Fe and FeSn, at 1.7 and 2.6 times the measured."}, "notes": ["BoltzTraP2 interpolated the bands from 1624 irreducible k-points. The sums over the Fermi surface are at 300 K, without spin–orbit coupling. The plasma frequency is Drude's, unscreened. All electrons are taken to have one mean free path λ, which isn't calculated. Correlations that make electrons heavier are left out."], "structure": {"cell": {"a": 7.43, "b": 4.084, "c": 8.491, "beta": 92.66}, "sites": [["La", "2m", 0.2311, 0, 0.6044], ["La", "2m", 0.2649, 0, 0.106], ["Pt", "1b", 0, 0.5, 0], ["Pt", "2n", 0.0367, 0.5, 0.3259], ["Pt", "2n", 0.3213, 0.5, 0.8553], ["Au", "2n", 0.4106, 0.5, 0.3535]], "relaxed_in": "r²SCAN", "starting_structure": "a calculated one from the Alexandria database"}, "values": {"plasma_frequency_eV": 3.34, "rms_fermi_velocity_1e5_m_per_s": 4.9, "resistivity_times_mean_free_path_1e-16_ohm_m2": 23.2, "lowest_plasma_frequency_eV": 3.19, "highest_plasma_frequency_eV": 3.59, "resistivity_times_mean_free_path_along_best_axis_1e-16_ohm_m2": 19.6, "resistivity_times_mean_free_path_along_worst_axis_1e-16_ohm_m2": 27.8}, "ground_state": {"method": "r²SCAN", "program": "dft", "energy_above_hull_meV_per_atom": 14, "magnetic_order": "none"}, "notes_on_the_results": {"notes": ["The plasma frequency is 3.59 eV at 6° from the normal to the ab plane, 3.22 along b and 3.19 at 6° from a, with a root mean square of 3.34. On their own k-mesh, these sums have 0.42 states per eV and atom at the Fermi level.", "The resistivity times λ is 19.6 × 10⁻¹⁶ Ω m² at 15° from the normal to the ab plane, 23.9 at 15° from a and 27.8 along b, with a harmonic mean of 23.2."]}, "run_times": {"this_property": ["r²SCAN single point with band energies, 8 runs (11 atoms, 168 k-points): from 16 s (bands at 91 k-points) to 39 s (bands at 812 k-points) on 16 vCPUs (AMD EPYC), summing to 3.8 min.", "BoltzTraP2, band interpolation and Boltzmann transport, 4 runs (11 atoms): from 4 s (6 bands, 91 irreducible k-points) to 14 s (8 bands, 1,624 irreducible k-points) on 4 vCPUs (AMD EPYC), summing to 27 s.", "Together these used 62 vCPU-minutes."]}}